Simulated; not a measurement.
{"formula": "Y2Sc2C3", "space_group": "C2/m", "property": "relaxed structure and formation energy", "method": {"name": "r²SCAN", "program": "dft", "known_error": "On alloys and other crystals with few anions or none in our tests, it missed measured formation enthalpies by 0.05 eV per atom and volumes by 1.5% on average. Its competing phases and elements may have used any of our builds. Put on one zero, their energies agreed within 0.13 meV per atom in nine of ten, but about one magnetic run in fifty ended in another state."}, "notes": ["A learned potential took the relaxation's first steps, and DFT finished it. No distortion of lower symmetry was looked for, except any that an order of spins or orbitals brings, so the crystal may be unstable against one.", "The hull is built from a list of measured and predicted phases of these elements, in the same method. Most of those were relaxed by a learned potential and then loosely by DFT, which in a few left the potential's cell as it was.", "In our tests the cohesive energies of 22 transition metals missed by 0.4 eV per atom on average, and a compound carries its elements' errors in proportion.", "The states at the Fermi level are averaged over about 0.1 eV.", "A label such as C1 counts that element's sites, in the structure's order.", "Our list of phases has no other structure of this formula, so none was compared."], "structure": {"cell": {"a": 11.91, "b": 3.586, "c": 6.09, "beta": 108.01}, "sites": [["Y", "4i", 0.3822, 0, 0.1267], ["Sc", "4i", 0.1608, 0, 0.3347], ["C", "2a", 0, 0, 0], ["C", "4i", 0.2357, 0, 0.7295]], "relaxed_in": "r²SCAN", "before_relaxation": {"source": "a calculated one from the Alexandria database", "space_group": "C2/m", "cell": {"a": 11.947, "b": 3.572, "c": 6.074, "beta": 107.19}, "sites": [["Y", "4i", 0.3811, 0, 0.1282], ["Sc", "4i", 0.1581, 0, 0.3379], ["C", "2a", 0, 0, 0], ["C", "4i", 0.238, 0, 0.7306]]}}, "values": {"formation_energy_eV_per_atom": -0.477, "energy_above_hull_meV_per_atom": 64, "cohesive_energy_eV_per_atom": 6.07, "band_gap_eV": 0.0, "states_at_fermi_level_per_eV_per_atom": 0.11, "unenhanced_sommerfeld_coefficient_mJ_per_K2_per_mol_of_atoms": 0.26, "density_g_per_cm3": 4.08, "volume_Å3_per_atom": 17.67, "magnetic_order": "none", "dimensions_of_bonding": 3, "is_polar": false, "nearest_neighbours_Å": {"Sc–C": 2.28, "Y–C": 2.51}, "neighbours": {"Y": "5 C (1 at 2.51, 2 at 2.54 and 2 at 2.59 Å), 5 Sc (2 at 3.24, 1 at 3.26 and 2 at 3.64 Å) and 5 Y (2 at 3.54, 2 at 3.59 and 1 at 3.60 Å)", "Sc": "4 C (2 at 2.28, 1 at 2.29 and 1 at 2.33 Å), 4 Sc (2 at 3.02 and 2 at 3.59 Å) and 5 Y (2 at 3.24, 1 at 3.26 and 2 at 3.64 Å)", "C1": "2 Sc at 2.33 Å and 4 Y at 2.54 Å", "C2": "3 Sc (2 at 2.28 and 1 at 2.29 Å) and 3 Y (1 at 2.51 and 2 at 2.59 Å)"}, "lowest_mixture_of_other_formulas": [{"formula": "Sc4C3", "space_group": "I-43d", "share_of_atoms": 0.5, "formation_energy_eV_per_atom": -0.641, "structure_is_from": "the Materials Project"}, {"formula": "Y2C", "space_group": "R-3m", "share_of_atoms": 0.3, "formation_energy_eV_per_atom": -0.418, "structure_is_from": "the Materials Project"}, {"formula": "Y3C4", "space_group": "P4/mnc", "share_of_atoms": 0.2, "formation_energy_eV_per_atom": -0.475, "structure_is_from": "the Materials Project"}], "energy_above_that_mixture_meV_per_atom": 64}, "notes_on_the_results": {"notes": ["Through its 5 C, Y shares edges with 5 Y and 3 Sc, and corners with 2 Y (Y–C–Y 180°) and 7 Sc. Through its 4 C, Sc shares edges with 3 Y and 2 Sc, and corners with 7 Y and 3 Sc (Sc–C–Sc 104 to 180°).", "The formation energy is relative to hcp Y (ferromagnetic in r²SCAN, unlike the real metal; the moments lower that metal by about 40 meV per Y atom), hcp Sc (ferromagnetic in r²SCAN, unlike the real metal; the moments lower that metal by about 40 meV per Sc atom) and graphite.", "No lower state came from starting with parallel or opposed spins.", "It has no gap, as the valence and conduction bands overlap, by at least 0.23 eV."]}, "run_times": {"relaxation_and_ground_state": ["The learned potential PET-MAD, first guess at the structure, which DFT may not use (7 atoms): 14 s on 4 vCPUs (AMD EPYC).", "r²SCAN single point, 7 runs (7 atoms): from 10 s (270 k-points, light settings) to 16 s (270 k-points, spin-polarised, light settings) on 4 vCPUs, summing to 88 s.", "r²SCAN single point, 5 runs: from 9 s (7 atoms, 784 k-points) to 13 s (14 atoms, 144 k-points, spin-polarised, light settings) on 16 vCPUs (AMD EPYC), summing to 53 s.", "r²SCAN relaxation (7 atoms, 384 k-points, 6 steps): 12 s on 16 vCPUs (AMD EPYC).", "r²SCAN single point with band energies, 2 runs (7 atoms, 432 k-points): 10 s (bands at 488 k-points) and 18 s (bands at 1,619 k-points) on 16 vCPUs (AMD EPYC).", "r²SCAN single point with band energies, 2 runs (7 atoms, 432 k-points): 13 s (bands at 11 k-points) and 16 s (bands at 16 k-points) on 4 vCPUs (AMD EPYC).", "Together these used 34 vCPU-minutes."]}}